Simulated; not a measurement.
{"formula": "CaAuIn2", "space_group": "Cmcm", "property": "dilute substitutional solute", "of": {"solute": "Zn"}, "method": {"name": "r²SCAN supercell, relaxed in a fixed cell and corrected for its strain", "program": "dft", "known_error": "In pure non-magnetic metals, plain r²SCAN missed 22 measured heats of solution by 0.13 eV on average and up to 0.5, 32 changes of volume by 0.6 Å³ and up to 3.8, with transition metals' the worst, and 18 bindings with a vacancy by 0.07 eV and up to 0.2, and all three heats at saturation were 0.3 to 0.7 eV too high; no compound was checked."}, "notes": ["One atom of Zn took the place of one of In or Au or Ca in a supercell of 48 atoms that repeats every 10.9 Å, and the atoms were relaxed in the fixed cell. Each of three unlike sites was calculated.", "The values leave out spin–orbit coupling."], "caution": "Some of these results are doubtful; see the notes after them.", "structure": {"cell": {"a": 4.581, "b": 10.864, "c": 7.6}, "sites": [["Ca", "4c", 0, 0.0749, 0.25], ["Au", "4c", 0, 0.7888, 0.25], ["In", "8f", 0, 0.3645, 0.0509]], "relaxed_in": "r²SCAN", "starting_structure": "a measured one from the Crystallography Open Database"}, "values": {"replaces": "In", "heat_of_solution_from_its_element_eV": 0.07, "chemical_potential_of_the_replaced_atom_for_that_heat_from_its_element_eV": -0.26, "heat_of_solution_at_saturation_eV": 0.17, "change_of_volume_Å3_per_solute_atom": -6.8}, "ground_state": {"method": "r²SCAN", "program": "dft", "energy_above_hull_meV_per_atom": 0, "magnetic_order": "none"}, "notes_on_the_results": {"notes": ["Its heat of solution on In is 0.07 eV, counted from hcp Zn (space group P6_3/mmc). That is for the growth of the host that favours the solute most, with a chemical potential, counted from the element at 0 K, of −0.26 eV for In, in equilibrium with solid CaAuIn from the Materials Project. The heat would be 0.20 eV on Au and 0.77 eV on Ca, in the growth that favours each. So those differences needn't be site preferences. The Zn prefers the site of In to that of Au by 0.44 eV where the host is grown poorest in In, and the site of Au to that of In by 0.05 eV where it is poorest in Au or Ca. At saturation the heat on In is 0.17 eV, with chemical potentials, counted from the elements at 0 K, of −0.10 eV for Zn and −0.26 eV for In, in equilibrium with solid CaAuIn from the Materials Project, solid Ca₄Zn₅₁ from the Materials Project and solid CaAu₂Zn₄ from Alexandria. That heat depends on how stable solid CaAu₂Zn₄ really is, for which only a predicted structure was used. The higher the heat at saturation, the less dissolves.", "With the Zn on In, relaxing moves the nearest atoms: 3 Au by 0.07 Å inwards on average; 2 In by 0.10 Å inwards on average; 2 Ca by 0.10 Å inwards. The Zn ends 0.08 Å off the site, and as nearest neighbours has 3 Au at 2.71 to 2.77 Å, 2 In at 2.90 to 3.01 Å and 2 Ca at 3.24 Å. By the cell's stress and the host's bulk modulus, each atom of Zn would shrink the crystal by 6.8 Å³, or 29% of a mean atom's volume. This state has no moments, and no run started with one on the solute.", "On Au the Zn would change the volume by −0.5 Å³, and has 6 In at 2.81 to 2.85 Å and 3 Ca at 3.14 to 3.28 Å. On Ca it would change the volume by −4.5 Å³, ends 0.81 Å off the site, and has 2 Au at 2.69 to 2.96 Å and 4 In at 2.92 to 3.04 Å.", "No site between the atoms was calculated. Each cell was relaxed again after the Zn had been pushed 0.3 Å off its place, so that no symmetry could hold it. That lowered the cell's energy by 0.04 eV for the lone Zn on Ca, and the results above are for that form. A lower form may still have been missed. Zero-point motion and the entropy of vibrations are left out."]}, "run_times": {"this_property": ["Choice of a supercell: 2 s on 16 vCPUs (AMD EPYC).", "r²SCAN single point, 7 runs: from 33 s (8 atoms, 864 k-points) to 4.3 min (48 atoms, 144 k-points) on 16 vCPUs (AMD EPYC), summing to 13 min.", "r²SCAN relaxation in a fixed cell, 10 runs (48 atoms, 16 k-points): from 29 s (3 steps) to 82 s (6 steps) on 16 vCPUs (AMD EPYC), summing to 8.0 min.", "Together these used 5.5 vCPU-hours.", "Its runs, timed or not, include those on the perfect crystal, but not any shared ones behind its elements' energies and its competing phases."]}}